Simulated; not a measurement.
{"material": "amorphous Al₀.₇Hf₀.₃O₁.₂N₀.₃ on monolayer MoS₂", "family": "amorphous insulators on monolayer channels", "design": {"channel": "MoS2", "host": "Al", "guest": "Hf", "share": 0.3, "nitrogen": 0.2}, "what": "one periodic stack of amorphous Al₀.₇Hf₀.₃O₁.₂N₀.₃ and monolayer MoS₂, with two interfaces", "formula": "Al37Hf16Mo12H8N17O66S24", "method": "A stack is periodic, with one perfect trigonal prismatic sheet of 12 formula units between the two faces of a film of the insulator. The film was melted and quenched alone by the learned potential PET-MAD, with every mass set to 25 u, and four hydrogens on each face, which extra anions balance (two H₂O in an oxide). Restraints kept it within 21 Å, the anions apart, and each hydrogen on an anion near its face. That potential, with D3's dispersion, laid the sheet on the film and set the stack's height. Then r²SCAN+rVV10 relaxed its atoms for up to about eight steps at Γ, and r²SCAN at one other k-point lined up the sheet and the film's middle by the potentials at their atoms. The insulator's edges are medians over 6 cells of the glass alone, which PET-MAD quenched and r²SCAN relaxed. They are from PBE0 with 1/ε∞ of exact exchange, in one snapshot of PET-MAD's zero-point and 300 K vibrations. The sheet is cut from the 2H crystal, as r²SCAN+rVV10 relaxes that. Its edges are the free sheet's in HSE06, each moved as spin–orbit coupling moves r²SCAN's. The code is our DFT code, but for the crystal, the spin–orbit shifts and the glass's ε∞, which are VASP's.", "check_against_measurements": {"summary": "This method failed its check, against 20 barriers for holes by photoemission on MoS₂ and WS₂ of one or more layers. A change of insulator was 1.31 eV off (root mean square), where 0.5 was allowed and predicting no change gives 1.28. The values were 1.0 eV off, and the worst, one each of TiO₂ and ZnO, 2.5 eV. Three changes of channel on silica were 0.95 eV off, against 0.57. Six conduction edges by internal photoemission were from 0.4 eV too low to 1.4 eV too high. These figures are from before hydrogen was tethered to the anions in the melt. The channel's gap, which the barrier for electrons subtracts, is unchecked, as are the density, the permittivity and the bonds.", "properties": {}}, "caveats": ["The barriers rest on the dipoles of the film's faces, which the potential and the assumed amount of hydrogen set, and the standard errors leave that out. The potential feels no long-range field, and nothing keeps a film unpolarised. So a stack's barriers are for the film's middle, between faces whose own can differ by 2 eV. An insulator that is grown on a sheet may meet it quite differently, and its screening of the sheet's gap isn't included.", "A stack has a gap if r²SCAN gives it over 0.3 eV at its one k-point. The others are averaged in, and the mean is unsound if they are the majority.", "By our own rule, a cell is partly crystallised if its cations' strongest Bragg peak is over half a perfect crystal's. Glassy ones have 0.15 to 0.4 of it, and some lie between.", "The hybrid's gaps of these glasses can miss those of real films by about 2 eV either way. Silica's is 9.9 eV against a measured 8.9 (Afanas'ev and Stesmans, 2000).", "The quick quench leaves defects in some films, such as molecules of water, or silicon with under four anions."], "against_photoemission": "This very pair wasn't compared. In the check's Al₀.₇₁Hf₀.₂₉O₁.₆₅ on multilayer MoS₂, the barrier for holes is 0.25 eV below one group's measured value. Nitrogen moves the valence edge, and this design may miss by another amount.", "this_stack": {"electron_barrier_ev": 1.827, "hole_barrier_ev": 1.449, "r2scan_gap_at_one_k_point_ev": 2.077}, "mean_of_all_stacks": {"electron_barrier_ev": 2.07, "hole_barrier_ev": 1.207, "percent_with_a_gap": 100.0}, "partly_crystallised": false, "strongest_bragg_peak_of_the_cations": 0.152, "closest_pair_across_without_hydrogen": {"atoms": "S–O", "angstrom": 2.72}, "hydrogens_on_no_anion": 0, "oxygens_with_two_or_more_hydrogens": 0, "quench_ps": 13.8, "structure_from_learned_potential": {"lattice_angstrom": [[11.0, 0.0, 0.0], [-5.5, 9.526, 0.0], [0.0, 0.0, 24.9]], "sites_fractional": [["Mo", 0.1589, 0.6756, 0.0668], ["S", 0.8259, 0.3428, 0.0047], ["S", 0.8235, 0.3424, 0.1297], ["Mo", 0.3254, 0.0091, 0.0673], ["S", 0.9921, 0.6764, 0.0046], ["S", 0.9924, 0.6752, 0.1292], ["Mo", 0.158, 0.177, 0.0681], ["S", 0.8265, 0.8443, 0.0045], ["S", 0.8236, 0.8449, 0.1277], ["Mo", 0.3249, 0.5095, 0.0667], ["S", 0.9918, 0.1789, 0.006], ["S", 0.9904, 0.1763, 0.1303], ["Mo", 0.4918, 0.843, 0.0663], ["S", 0.1573, 0.5084, 0.0047], ["S", 0.1595, 0.5103, 0.1297], ["Mo", 0.4912, 0.3427, 0.066], ["S", 0.1585, 0.0099, 0.0065], ["S", 0.1583, 0.0093, 0.1304], ["Mo", 0.6572, 0.6755, 0.0661], ["S", 0.3235, 0.3422, 0.0045], ["S", 0.3275, 0.345, 0.1294], ["Mo", 0.8247, 0.0117, 0.0666], ["S", 0.4908, 0.6758, 0.0038], ["S", 0.492, 0.6771, 0.1288], ["Mo", 0.6583, 0.176, 0.0665], ["S", 0.3247, 0.8427, 0.0043], ["S", 0.3256, 0.8422, 0.1292], ["Mo", 0.8246, 0.5088, 0.0669], ["S", 0.4911, 0.1749, 0.0038], ["S", 0.4923, 0.1777, 0.1289], ["Mo", 0.9921, 0.8426, 0.0674], ["S", 0.6584, 0.5091, 0.0037], ["S", 0.6567, 0.5089, 0.1285], ["Mo", 0.9915, 0.3432, 0.0679], ["S", 0.6586, 0.0103, 0.0037], ["S", 0.6576, 0.0098, 0.1288], ["N", 0.5381, 0.3145, 0.3928], ["Hf", 0.7862, 0.9787, 0.6149], ["O", 0.4668, 0.7272, 0.4749], ["O", 0.3702, 0.6415, 0.5745], ["O", 0.3992, 0.0077, 0.6614], ["Hf", 0.6283, 0.1823, 0.5387], ["Al", 0.464, 0.088, 0.7256], ["Al", 0.8408, 0.4128, 0.8248], ["O", 0.907, 0.8005, 0.4887], ["N", 0.0811, 0.099, 0.8986], ["Al", 0.8446, 0.954, 0.3291], ["O", 0.7546, 0.3444, 0.4861], ["N", 0.8684, 0.1016, 0.8071], ["Hf", 0.6121, 0.0224, 0.3867], ["Al", 0.9474, 0.4015, 0.4902], ["N", 0.2356, 0.7806, 0.5033], ["Hf", 0.0719, 0.6934, 0.5615], ["O", 0.537, 0.9744, 0.7417], ["O", 0.1423, 0.5614, 0.7234], ["N", 0.3828, 0.4994, 0.4234], ["O", 0.2039, 0.3073, 0.2529], ["N", 0.0961, 0.7512, 0.6448], ["N", 0.3396, 0.0416, 0.7808], ["N", 0.996, 0.9811, 0.6095], ["O", 0.2158, 0.6398, 0.3972], ["O", 0.5121, 0.5019, 0.6318], ["Al", 0.8652, 0.1256, 0.4891], ["O", 0.3813, 0.4164, 0.5303], ["Al", 0.2548, 0.4667, 0.5545], ["Al", 0.0477, 0.1485, 0.833], ["N", 0.3247, 0.6872, 0.8062], ["O", 0.7534, 0.2725, 0.8689], ["Al", 0.8985, 0.5487, 0.324], ["O", 0.2411, 0.2132, 0.4038], ["Hf", 0.8208, 0.7098, 0.4087], ["O", 0.9377, 0.1771, 0.6393], ["O", 0.6676, 0.5798, 0.4659], ["O", 0.3273, 0.5885, 0.306], ["Al", 0.4816, 0.4438, 0.379], ["Al", 0.4542, 0.3604, 0.5825], ["Hf", 0.0904, 0.8645, 0.3289], ["O", 0.0636, 0.7882, 0.4024], ["N", 0.756, 0.5164, 0.8036], ["O", 0.8928, 0.3633, 0.6681], ["O", 0.622, 0.613, 0.3565], ["Al", 0.8855, 0.6587, 0.7635], ["Hf", 0.4154, 0.0798, 0.856], ["O", 0.5437, 0.1081, 0.309], ["Al", 0.3957, 0.78, 0.5269], ["O", 0.4582, 0.1452, 0.4912], ["Hf", 0.1671, 0.3294, 0.4358], ["O", 0.1732, 0.3274, 0.8229], ["Hf", 0.0347, 0.9871, 0.5229], ["O", 0.7164, 0.8218, 0.2895], ["Hf", 0.1215, 0.1673, 0.6505], ["N", 0.5542, 0.8338, 0.6448], ["Al", 0.1525, 0.9571, 0.7643], ["O", 0.6827, 0.1077, 0.612], ["O", 0.9488, 0.2925, 0.4364], ["O", 0.3322, 0.2498, 0.6364], ["O", 0.5554, 0.9921, 0.8489], ["O", 0.2007, 0.0144, 0.4762], ["O", 0.4757, 0.2782, 0.8555], ["O", 0.8378, 0.5283, 0.3934], ["O", 0.0336, 0.0055, 0.7912], ["N", 0.4664, 0.9595, 0.5521], ["Hf", 0.9166, 0.7901, 0.6525], ["O", 0.1464, 0.4473, 0.4996], ["Al", 0.6169, 0.2861, 0.3291], ["Hf", 0.2493, 0.4547, 0.7648], ["O", 0.8851, 0.2645, 0.5414], ["O", 0.0879, 0.2892, 0.3589], ["Al", 0.1298, 0.7007, 0.4438], ["Al", 0.6235, 0.8882, 0.7117], ["O", 0.8733, 0.5666, 0.7006], ["Al", 0.4588, 0.3764, 0.685], ["O", 0.8246, 0.6754, 0.223], ["Al", 0.9123, 0.2741, 0.3632], ["Al", 0.5451, 0.7075, 0.3138], ["Hf", 0.3589, 0.121, 0.418], ["O", 0.7354, 0.768, 0.6308], ["O", 0.988, 0.4448, 0.3303], ["O", 0.8747, 0.666, 0.5781], ["O", 0.8454, 0.8929, 0.394], ["Hf", 0.9012, 0.2056, 0.724], ["Hf", 0.1865, 0.1991, 0.3195], ["O", 0.8587, 0.7887, 0.7349], ["Al", 0.3914, 0.6711, 0.4107], ["Al", 0.5093, 0.9637, 0.6215], ["O", 0.1534, 0.343, 0.6025], ["Al", 0.7372, 0.1247, 0.8409], ["O", 0.9911, 0.5776, 0.4871], ["O", 0.5189, 0.8051, 0.3664], ["N", 0.4235, 0.4464, 0.7464], ["Al", 0.1698, 0.5849, 0.3272], ["N", 0.1083, 0.6996, 0.2952], ["O", 0.7982, 0.2956, 0.7632], ["Al", 0.2218, 0.9378, 0.6427], ["O", 0.8289, 0.9864, 0.5351], ["N", 0.5647, 0.2942, 0.7164], ["Al", 0.3198, 0.975, 0.5181], ["O", 0.6341, 0.8215, 0.7772], ["O", 0.2657, 0.0535, 0.3354], ["O", 0.6093, 0.6666, 0.545], ["Al", 0.4982, 0.8547, 0.8], ["O", 0.1491, 0.002, 0.6937], ["O", 0.0521, 0.5201, 0.5981], ["Al", 0.1443, 0.6514, 0.7854], ["O", 0.5758, 0.3056, 0.5779], ["Al", 0.7094, 0.3724, 0.4235], ["Al", 0.0345, 0.5687, 0.6703], ["O", 0.1107, 0.2784, 0.7182], ["O", 0.7355, 0.2586, 0.3748], ["O", 0.4231, 0.982, 0.4046], ["O", 0.8775, 0.7112, 0.3262], ["Al", 0.8438, 0.9321, 0.7687], ["O", 0.0457, 0.1542, 0.4849], ["O", 0.6965, 0.0668, 0.4596], ["O", 0.0161, 0.0008, 0.3046], ["Al", 0.9758, 0.3317, 0.6048], ["Al", 0.76, 0.3786, 0.7086], ["O", 0.1986, 0.9518, 0.5719], ["O", 0.2434, 0.9791, 0.894], ["N", 0.7224, 0.4474, 0.2885], ["O", 0.3918, 0.3647, 0.3193], ["O", 0.0199, 0.5197, 0.8244], ["Al", 0.7648, 0.6711, 0.5272], ["Al", 0.7161, 0.6354, 0.2798], ["N", 0.8124, 0.9997, 0.7046], ["O", 0.8087, 0.0914, 0.3421], ["Al", 0.5003, 0.5751, 0.4862], ["O", 0.5324, 0.5894, 0.2581], ["Al", 0.5454, 0.676, 0.6106], ["Al", 0.3575, 0.4599, 0.2699], ["O", 0.0754, 0.7667, 0.7738], ["Hf", 0.5483, 0.3925, 0.7914], ["H", 0.7309, 0.4246, 0.2494], ["H", 0.8457, 0.7621, 0.206], ["H", 0.1024, 0.6924, 0.2541], ["H", 0.4427, 0.0589, 0.3051], ["H", 0.3157, 0.664, 0.8465], ["H", 0.1775, 0.0194, 0.8967], ["H", 0.9981, 0.024, 0.9193], ["H", 0.1345, 0.1798, 0.9244]]}, "structure_after_r2scan": {"lattice_angstrom": [[11.0, 0.0, 0.0], [-5.5, 9.526, 0.0], [0.0, 0.0, 24.9]], "sites_fractional": [["Mo", 0.1808, 0.7188, 0.0723], ["S", 0.8476, 0.3855, 0.0099], ["S", 0.8458, 0.3856, 0.1356], ["Mo", 0.3471, 0.0515, 0.073], ["S", 0.0139, 0.7192, 0.0097], ["S", 0.0142, 0.7175, 0.135], ["Mo", 0.1796, 0.2186, 0.0736], ["S", 0.8474, 0.8853, 0.0101], ["S", 0.8458, 0.8855, 0.1346], ["Mo", 0.3471, 0.5522, 0.0724], ["S", 0.0137, 0.2203, 0.0108], ["S", 0.0126, 0.2183, 0.1361], ["Mo", 0.514, 0.8853, 0.0725], ["S", 0.1796, 0.5513, 0.01], ["S", 0.1811, 0.5528, 0.1356], ["Mo", 0.5129, 0.3843, 0.071], ["S", 0.1809, 0.0522, 0.0115], ["S", 0.1804, 0.0517, 0.1363], ["Mo", 0.6793, 0.7172, 0.0722], ["S", 0.3444, 0.3841, 0.0095], ["S", 0.3491, 0.3864, 0.1349], ["Mo", 0.8469, 0.0528, 0.0725], ["S", 0.5131, 0.7184, 0.0095], ["S", 0.514, 0.7188, 0.1352], ["Mo", 0.6803, 0.2186, 0.0723], ["S", 0.3476, 0.8856, 0.0097], ["S", 0.3473, 0.8847, 0.1355], ["Mo", 0.8464, 0.5519, 0.0724], ["S", 0.5128, 0.2161, 0.0091], ["S", 0.5141, 0.2197, 0.1349], ["Mo", 0.014, 0.885, 0.0731], ["S", 0.6804, 0.5517, 0.0088], ["S", 0.6772, 0.5488, 0.134], ["Mo", 0.0134, 0.3857, 0.0733], ["S", 0.6806, 0.0522, 0.0095], ["S", 0.6802, 0.0523, 0.1353], ["N", 0.5331, 0.3029, 0.3906], ["Hf", 0.7798, 0.9673, 0.6124], ["O", 0.4612, 0.7156, 0.4739], ["O", 0.3632, 0.6293, 0.5732], ["O", 0.3926, 0.9973, 0.6597], ["Hf", 0.6226, 0.1718, 0.5373], ["Al", 0.4585, 0.0773, 0.7238], ["Al", 0.8388, 0.4105, 0.8285], ["O", 0.9037, 0.7869, 0.4876], ["N", 0.0675, 0.0885, 0.8995], ["Al", 0.8395, 0.9429, 0.328], ["O", 0.7493, 0.3318, 0.484], ["N", 0.8626, 0.0907, 0.8037], ["Hf", 0.607, 0.0115, 0.3841], ["Al", 0.9423, 0.3894, 0.4887], ["N", 0.2294, 0.7692, 0.5017], ["Hf", 0.0652, 0.6835, 0.5603], ["O", 0.5334, 0.964, 0.7383], ["O", 0.1402, 0.5523, 0.7214], ["N", 0.3776, 0.4879, 0.4216], ["O", 0.2003, 0.2946, 0.2502], ["N", 0.0919, 0.7404, 0.6433], ["N", 0.3339, 0.0326, 0.7792], ["N", 0.9893, 0.9705, 0.6078], ["O", 0.2096, 0.6263, 0.3957], ["O", 0.5038, 0.4902, 0.631], ["Al", 0.8596, 0.1127, 0.487], ["O", 0.3744, 0.4041, 0.5288], ["Al", 0.2483, 0.4548, 0.5528], ["Al", 0.0383, 0.1366, 0.8323], ["N", 0.3226, 0.6833, 0.8054], ["O", 0.7632, 0.27, 0.8717], ["Al", 0.8954, 0.5392, 0.322], ["O", 0.2357, 0.2019, 0.4018], ["Hf", 0.8161, 0.6981, 0.4076], ["O", 0.9309, 0.1653, 0.6376], ["O", 0.6622, 0.5681, 0.4643], ["O", 0.3228, 0.5768, 0.3035], ["Al", 0.4767, 0.4325, 0.3771], ["Al", 0.4496, 0.3508, 0.581], ["Hf", 0.085, 0.8534, 0.3275], ["O", 0.0594, 0.7768, 0.4008], ["N", 0.7497, 0.5028, 0.8009], ["O", 0.8848, 0.348, 0.6711], ["O", 0.6167, 0.6011, 0.3543], ["Al", 0.8826, 0.6489, 0.7623], ["Hf", 0.4069, 0.0672, 0.8545], ["O", 0.5392, 0.0977, 0.3061], ["Al", 0.3895, 0.7689, 0.5257], ["O", 0.4532, 0.134, 0.4894], ["Hf", 0.1609, 0.3173, 0.4336], ["O", 0.1662, 0.3159, 0.822], ["Hf", 0.0295, 0.975, 0.521], ["O", 0.7097, 0.8115, 0.2888], ["Hf", 0.1152, 0.1573, 0.6489], ["N", 0.55, 0.8238, 0.6421], ["Al", 0.1464, 0.948, 0.7626], ["O", 0.6773, 0.0973, 0.6104], ["O", 0.9436, 0.2813, 0.4342], ["O", 0.3263, 0.2379, 0.6346], ["O", 0.5547, 0.9946, 0.8439], ["O", 0.1956, 0.0038, 0.4744], ["O", 0.4765, 0.267, 0.855], ["O", 0.8333, 0.5169, 0.3914], ["O", 0.028, 0.9944, 0.791], ["N", 0.4602, 0.9491, 0.5506], ["Hf", 0.9104, 0.7815, 0.651], ["O", 0.1399, 0.4354, 0.498], ["Al", 0.6121, 0.2755, 0.3266], ["Hf", 0.2409, 0.4413, 0.7635], ["O", 0.8795, 0.2512, 0.5395], ["O", 0.0836, 0.2791, 0.3566], ["Al", 0.1233, 0.6877, 0.4424], ["Al", 0.6188, 0.8739, 0.7094], ["O", 0.8699, 0.5538, 0.7008], ["Al", 0.4524, 0.3644, 0.6838], ["O", 0.8272, 0.6836, 0.2232], ["Al", 0.9072, 0.2631, 0.361], ["Al", 0.5379, 0.6956, 0.3119], ["Hf", 0.3535, 0.1097, 0.4162], ["O", 0.7287, 0.7554, 0.6299], ["O", 0.9827, 0.4333, 0.3281], ["O", 0.8687, 0.6562, 0.5773], ["O", 0.8412, 0.8816, 0.3929], ["Hf", 0.8936, 0.1901, 0.7224], ["Hf", 0.1815, 0.1876, 0.3174], ["O", 0.8528, 0.7768, 0.7341], ["Al", 0.386, 0.6601, 0.4097], ["Al", 0.5034, 0.9537, 0.6201], ["O", 0.1467, 0.3324, 0.6012], ["Al", 0.736, 0.1339, 0.831], ["O", 0.985, 0.5651, 0.4861], ["O", 0.5123, 0.7929, 0.3649], ["N", 0.4143, 0.4316, 0.7455], ["Al", 0.165, 0.5724, 0.3253], ["N", 0.1029, 0.6877, 0.294], ["O", 0.7797, 0.2687, 0.7667], ["Al", 0.2155, 0.9278, 0.641], ["O", 0.8223, 0.9722, 0.5324], ["N", 0.5583, 0.283, 0.7157], ["Al", 0.3138, 0.964, 0.5162], ["O", 0.6292, 0.8118, 0.7759], ["O", 0.2606, 0.0421, 0.3333], ["O", 0.6032, 0.6531, 0.5438], ["Al", 0.4967, 0.8499, 0.7982], ["O", 0.1422, 0.9919, 0.6921], ["O", 0.0374, 0.5055, 0.5978], ["Al", 0.1436, 0.6452, 0.7827], ["O", 0.5716, 0.2966, 0.5761], ["Al", 0.7049, 0.3608, 0.4214], ["Al", 0.0282, 0.5579, 0.6693], ["O", 0.1039, 0.2657, 0.7172], ["O", 0.7302, 0.2474, 0.3726], ["O", 0.4187, 0.9718, 0.4025], ["O", 0.8729, 0.7011, 0.3252], ["Al", 0.8374, 0.9202, 0.7675], ["O", 0.0406, 0.1425, 0.483], ["O", 0.6916, 0.0545, 0.4569], ["O", 0.0101, 0.9893, 0.3034], ["Al", 0.9677, 0.3192, 0.6036], ["Al", 0.7544, 0.3666, 0.712], ["O", 0.1905, 0.9395, 0.57], ["O", 0.2373, 0.9745, 0.8947], ["N", 0.7188, 0.4393, 0.2858], ["O", 0.3862, 0.3539, 0.3176], ["O", 0.0157, 0.5132, 0.8206], ["Al", 0.7591, 0.6592, 0.5257], ["Al", 0.7113, 0.6263, 0.2791], ["N", 0.808, 0.9852, 0.7021], ["O", 0.8046, 0.0808, 0.3402], ["Al", 0.4946, 0.5637, 0.4846], ["O", 0.5287, 0.5781, 0.256], ["Al", 0.5394, 0.6643, 0.6091], ["Al", 0.3536, 0.4483, 0.2673], ["O", 0.0723, 0.7588, 0.772], ["Hf", 0.541, 0.3795, 0.7904], ["H", 0.7268, 0.4152, 0.2469], ["H", 0.8522, 0.7786, 0.2143], ["H", 0.0999, 0.6831, 0.253], ["H", 0.4379, 0.0472, 0.3024], ["H", 0.3115, 0.6587, 0.8456], ["H", 0.1701, 0.0128, 0.8984], ["H", 0.9836, 0.0118, 0.9195], ["H", 0.1148, 0.1709, 0.9252]]}, "definitions": "The barrier for holes is the channel's valence edge less the insulator's, and that for electrons is the insulator's conduction edge less the channel's. By our own rule, the glass's valence edge passes over one filled level for every 20 anions, which in oxides usually puts it 0.2 to 0.7 eV under the highest, and with nitrogen can put it further. Its conduction edge passes over up to as many empty levels that are spread over fewer than ten atoms.", "run_times": ["r²SCAN and HSE06 on the channel in our DFT code, 2 runs (3 to 12 atoms): 8 to 30 s each on 16 vCPUs (AMD EPYC, Intel Xeon).", "melt, quench and vibrations of the glass with PET-MAD, 6 runs (115 atoms): 2,195 to 2,621 s each on 4 vCPUs (AMD EPYC).", "r²SCAN relaxation of the glass in our DFT code, 6 runs (115 atoms): 187 to 512 s each on 16 vCPUs (AMD EPYC, Intel Xeon).", "levels of the glass in our DFT code, once with HSE06 and twice with dielectric-dependent PBE0, 6 runs (115 atoms): 289 to 539 s each on 16 vCPUs (AMD EPYC).", "melt and quench of the film with PET-MAD, 16 runs (144 atoms): 1,880 to 2,794 s each on 4 vCPUs (AMD EPYC).", "relaxation of the sheet on the film with PET-MAD and D3, 16 runs (180 atoms): 492 to 664 s each on 4 vCPUs (AMD EPYC).", "r²SCAN+rVV10 relaxation of the stack in our DFT code, 16 runs (180 atoms): 69 to 248 s each on 16 vCPUs (AMD EPYC, Intel Xeon)."]}